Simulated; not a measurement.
{"formula": "Sc2VO5", "space_group": "P1", "property": "phonon spectrum", "method": {"name": "harmonic phonons by finite displacements in r²SCAN+U", "program": "The DFT code for the forces and phonopy 4.13 for the interpolation, with our own scripts for the force constants and sums", "known_error": "In our tests of r²SCAN on magnetic insulators, mostly with a U, the highest optical frequency at Γ, without any longitudinal shift, was typically 1% from the measured one and at worst 35% (17 crystals), and the entropy, which lacks the spins' part, up to 22% too low (4)."}, "notes": ["The force constants are from frozen waves at 8 distinct wavevectors, on a superlattice that is at least 15 Å across.", "In its magnetic state the force constants repeat in a cell 2 times the primitive one, in which modes are counted.", "The LO–TO splitting is from Born charges and ε∞ found by perturbation theory with PBEsol+U, on the crystal as relaxed in PBEsol+U, with a U of 2.4 eV on V, so the longitudinal modes and the highest frequency are less sure than the rest.", "The modes are counted in a larger cell than the crystal's primitive one, and each wave holds several of the crystal's own. So Γ, the zone's boundary and a wave that doubles the cell are here the larger cell's, and no frequency counts as the crystal's value at one of those.", "The sums over the modes are given whether or not the crystal survives to each temperature, and leave out anharmonicity, thermal expansion and the spins' part.", "An instability between the calculated wavevectors could be missed, as could a weak one to a uniform strain.", "The Debye temperature is that of a Debye spectrum with the same mean frequency, and can lie far from the usual one, which rests on the sound waves.", "Wavevectors q are in the reciprocal axes of the conventional cell.", "The remaining notes are on the crystal's structure and ground state.", "In our tests on oxides, the gap in r²SCAN with a U missed measured ones by 0.5 eV on average, and was about as often too wide as too narrow.", "r²SCAN+U can choose the wrong magnetic order, or give one to a crystal that really has none.", "With a U, an order of the d orbitals can distort a crystal far more than it really does."], "caution": "Some of these results are doubtful; see the notes after them.", "structure": {"cell": {"a": 7.755, "b": 7.801, "c": 9.103, "alpha": 64.82, "beta": 64.91, "gamma": 89.68}, "sites": [["Sc", "1a", 0, 0, 0], ["Sc", "1a", 0.012, 0.459, 0.7278], ["Sc", "1a", 0.1301, 0.8653, 0.3584], ["Sc", "1a", 0.1645, 0.348, 0.0364], ["Sc", "1a", 0.2712, 0.8099, 0.7327], ["Sc", "1a", 0.533, 0.7657, 0.3672], ["Sc", "1a", 0.6125, 0.5851, 0.7414], ["Sc", "1a", 0.7601, 0.0949, 0.3996], ["Sc", "1a", 0.8057, 0.6139, 0.0305], ["Sc", "1a", 0.8579, 0.5005, 0.3989], ["V", "1a", 0.3161, 0.3087, 0.3806], ["V", "1a", 0.3821, 0.7637, 0.0466], ["V", "1a", 0.4378, 0.2318, 0.7135], ["V", "1a", 0.5849, 0.1793, 0.0474], ["V", "1a", 0.8561, 0.0374, 0.7101], ["O", "1a", 0.0087, 0.8951, 0.824], ["O", "1a", 0.0159, 0.0565, 0.199], ["O", "1a", 0.0625, 0.558, 0.8834], ["O", "1a", 0.0831, 0.3157, 0.5189], ["O", "1a", 0.1423, 0.6854, 0.2274], ["O", "1a", 0.1741, 0.2764, 0.8262], ["O", "1a", 0.2437, 0.7298, 0.534], ["O", "1a", 0.3081, 0.9541, 0.881], ["O", "1a", 0.3111, 0.2129, 0.2433], ["O", "1a", 0.3529, 0.6075, 0.9338], ["O", "1a", 0.4089, 0.1641, 0.5195], ["O", "1a", 0.4305, 0.917, 0.1567], ["O", "1a", 0.4602, 0.2879, 0.9019], ["O", "1a", 0.4668, 0.5371, 0.2425], ["O", "1a", 0.5641, 0.506, 0.5523], ["O", "1a", 0.5644, 0.8323, 0.564], ["O", "1a", 0.6559, 0.0771, 0.2235], ["O", "1a", 0.6558, 0.8138, 0.891], ["O", "1a", 0.7035, 0.1928, 0.6043], ["O", "1a", 0.7246, 0.4486, 0.9295], ["O", "1a", 0.8028, 0.7364, 0.1971], ["O", "1a", 0.8209, 0.1571, 0.8713], ["O", "1a", 0.8911, 0.3812, 0.2294], ["O", "1a", 0.8956, 0.6162, 0.5563], ["O", "1a", 0.9415, 0.9781, 0.5313]], "relaxed_in": "r²SCAN+U (U = 1 eV on V)", "starting_structure": "a measured one from the Crystallography Open Database"}, "values": {"has_imaginary_modes": false, "highest_frequency_cm-1": 865, "dispersion_in_the_larger_cell_cm-1": {"(ζ, 0, 0)": {"ζ = 0": [0, 0, 0, 70, 77, 94, 104, 104, 107, 113, 116, 117, 128, 133, 138, 142, 146, "…", 824, 826, 829, 849, 861], "ζ = 1/4*": [51, 55, 77, 82, 95, 100, 103, 104, 108, 116, 118, 124, 125, 131, 136, "…", 826, 831, 834, 851, 853], "ζ = 1/2": [71, 86, 86, 99, 101, 101, 103, 110, 115, 117, 123, 124, 127, 133, 135, "…", 829, 834, 840, 843, 853]}, "(0, ζ, 0)": {"ζ = 0": [0, 0, 0, 70, 75, 94, 104, 106, 107, 113, 114, 117, 127, 133, 138, 140, 146, "…", 823, 827, 829, 841, 861], "ζ = 1/4*": [50, 57, 63, 84, 84, 95, 95, 109, 110, 114, 118, 122, 128, 131, 136, "…", 822, 833, 833, 842, 861], "ζ = 1/2": [41, 77, 79, 89, 94, 99, 103, 106, 110, 114, 116, 122, 130, 135, 138, "…", 822, 829, 836, 843, 863]}, "(0, 0, ζ)": {"ζ = 0": [0, 0, 0, 70, 72, 94, 104, 105, 107, 113, 113, 117, 127, 133, 138, 140, 146, "…", 821, 828, 829, 858, 861], "ζ = 1/4*": [34, 48, 73, 77, 88, 97, 99, 106, 110, 115, 117, 128, 128, 133, 133, "…", 822, 828, 832, 852, 860], "ζ = 1/2": [41, 77, 79, 89, 94, 99, 103, 106, 110, 114, 116, 122, 130, 135, 138, "…", 822, 829, 836, 843, 863]}}, "density_of_states": {"bin_width_cm-1": 50, "percent_of_modes": [0, 2, 5, 10, 10, 10, 10, 11, 9, 7, 6, 4, 4, 4, 2, 2, 3, 0]}, "mean_frequency_cm-1": 385, "mean_frequency_by_element_cm-1": {"Sc": 273, "V": 327, "O": 441}, "debye_temperature_of_the_mean_frequency_K": 738, "widest_gap_cm-1": 15, "branch_groups": [{"branches": 226, "range_cm-1": [0, 736], "kinetic_energy_percent": {"O": 61, "Sc": 26, "V": 12}}, {"branches": 4, "range_cm-1": [748, 770], "kinetic_energy_percent": {"O": 84, "V": 15}}, {"branches": 2, "range_cm-1": [778, 797], "kinetic_energy_percent": {"O": 82, "V": 16}}, {"branches": 8, "range_cm-1": [812, 865], "kinetic_energy_percent": {"O": 81, "V": 17}}], "zero_point_energy_meV_per_atom": 71.6, "vibrational_free_energy_meV_per_atom": {"50 K": 71, "100 K": 71, "200 K": 64, "298 K": 50, "600 K": -26, "1000 K": -183}, "vibrational_entropy_J_per_K_mol_atoms": {"50 K": 0.6, "100 K": 3.0, "200 K": 10.0, "298 K": 16.5, "600 K": 31.3, "1000 K": 43.4}, "isochoric_heat_capacity_J_per_K_mol_atoms": {"50 K": 1.6, "100 K": 6.2, "200 K": 14.2, "298 K": 18.5, "600 K": 22.9, "1000 K": 24.2}, "isochoric_specific_heat_at_298_K_J_per_g_K": 0.672, "mean_on_site_force_constant_N_per_m": {"Sc": 241, "V": 431, "O": 215}, "rms_displacement_along_one_axis_at_298_K_Å": {"Sc": 0.071, "V": 0.062, "O": 0.078}, "rms_displacement_along_one_axis_at_0_K_Å": {"Sc": 0.042, "V": 0.037, "O": 0.055}, "rms_displacement_by_axis_at_298_K_Å": {"Sc": {"a": 0.073, "b": 0.072, "c": 0.068}, "V": {"a": 0.061, "b": 0.064, "c": 0.06}, "O": {"a": 0.079, "b": 0.08, "c": 0.077}}}, "ground_state": {"method": "r²SCAN+U", "program": "dft", "energy_above_hull_meV_per_atom": 0, "magnetic_order": "ferromagnetic", "kind_of_order_is_decided_in_this_method": false}, "notes_on_the_results": {"notes": ["At Γ the optical modes are at 70, 72, 94, 104, 104, 107, 113, 113, 117, 127, 133, 138, 140, 146, 148, 152, 153, 155, 156, 159, 163, 163, 166, 171, 172, 173, 175, 176, 181, 183, 186, 187, 188, 190, 191, 194, 196, 199, 200, 200, 203, 206, 207, 208, 211, 212, 217, 219, 222, 225, 225, 226, 227, 231, 235, 235, 237, 240, 242, 243, 244, 246, 247, 250, 251, 254, 257, 259, 260, 265, 268, 269, 271, 275, 277, 278, 279, 283, 285, 287, 287, 290, 294, 295, 296, 298, 298, 300, 301, 304, 307, 308, 309, 314, 317, 318, 320, 321, 323 (×2), 326, 331, 333, 337, 337, 339, 342, 346, 348, 348, 352, 355, 355, 356, 358, 359, 362, 365, 367, 368, 368, 368, 370, 372, 372, 373, 377, 377, 383, 385, 387, 389, 390, 393, 393, 396, 400, 402, 403, 404, 406, 406, 409, 411, 415, 417, 420, 421, 422, 422, 426, 426, 430, 431, 433, 435, 439, 444, 444, 447, 449, 450, 451, 455, 456, 457, 460, 464, 468, 472, 475, 481, 482, 485, 487, 488, 496, 497, 500, 504, 505 (×2), 511, 517, 518, 520, 527, 528, 543, 546, 549, 553, 557, 558, 563, 572, 575, 576, 585, 594, 596, 602, 604, 611, 621, 625, 630, 632, 638, 643, 646, 654, 658, 663, 668, 668, 672, 677, 680, 683, 702, 705, 709, 751, 754, 758, 766, 778, 794, 815, 818, 818, 821, 826, 829, 829 and 861 cm⁻¹. That is without the field of a longitudinal wave, with which the highest is 862 cm⁻¹.", "On the zone's boundary, where a wave doubles the cell, the lowest mode at each point is 41 cm⁻¹ at q = (0, 0, 1/2), 49 cm⁻¹ at q = (0, 1/4, 1/4), 65 cm⁻¹ at q = (0, 1/4, −1/4), 71 cm⁻¹ at q = (1/2, 0, 0), 72 cm⁻¹ at q = (1/2, 0, 1/2), 75 cm⁻¹ at q = (1/2, −1/4, 1/4) and 77 cm⁻¹ at q = (1/2, 1/4, 1/4). The softest has 48% of its kinetic energy on Sc, 36% on O and 15% on V. Sc moves furthest.", "The forces are those of its calculated ferromagnetic order at 0 K.", "Its d or f orbitals are ordered, and how its modes split depends on which of their states the search found.", "The dispersion's lines are in the reciprocal axes of the conventional cell, and run from Γ up to the wave that doubles the cell in which modes are counted, so each point also has the modes that are folded onto it. A point with * is interpolated, which is least sure for the lowest branches, and can make a real mode imaginary. At ζ = 0 the longitudinal modes have their shift for that direction. Only the lowest and the highest modes are listed, and … stands for the rest.", "The remaining notes are on the crystal's structure and ground state.", "The crystal's relaxation began in space group I-4 with 40 atoms in the primitive cell, and didn't keep that symmetry.", "The magnetic order is undecided, since an order that lay near or below parallel spins in rougher runs has no final run on this structure."]}, "run_times": {"this_property": ["r²SCAN+U single point, 2161 runs (spin-polarised): from 7.3 min (160 atoms, 48 k-points) to 1.9 h (320 atoms, 24 k-points) on 32 vCPUs, summing to 1630 h.", "PBEsol+U single point, 3 runs (spin-polarised): from 2.2 min (160 atoms, 6 k-points) to 3.2 min (40 atoms, 100 k-points) on 16 vCPUs (Intel Xeon), summing to 8.6 min.", "PBEsol+U single point (160 atoms, 48 k-points, spin-polarised): 11 min on 32 vCPUs (Intel Xeon).", "PBEsol+U search for the lowest filling of the orbitals (160 atoms, 2 k-points, spin-polarised, light settings): 20 min on 32 vCPUs (Intel Xeon).", "PBEsol+U relaxation (160 atoms, 12 k-points, spin-polarised, 10 steps): 23 min on 16 vCPUs (Intel Xeon).", "PBEsol+U relaxation (160 atoms, 36 k-points, spin-polarised, 2 steps): 12 min on 32 vCPUs (Intel Xeon).", "PBEsol+U single point with band energies, 2 runs (40 atoms, 100 k-points, spin-polarised): 3.6 min (bands at 45 k-points) and 7.7 min (bands at 199 k-points) on 16 vCPUs (Intel Xeon).", "PBEsol+U DFPT permittivity and Born charges with their ground state (40 atoms, 4×4×4 k-mesh, further k-points of its own for the field's response, spin-polarised): 17 min on 16 vCPUs (Intel Xeon).", "phonopy, phonon spectrum and thermal properties from given force constants (80 atoms): 33 s on 4 vCPUs (AMD EPYC).", "phonopy, phonon density of states from given force constants (80 atoms): 6 s on 4 vCPUs (AMD EPYC).", "phonopy, phonon dispersion from given force constants (80 atoms): 5 s on 4 vCPUs (AMD EPYC).", "Together these used 52212 vCPU-hours."]}}